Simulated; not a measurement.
{"formula": "CsPb", "space_group": "I4_1/acd", "property": "vacancy", "of": {"defect": "Pb vacancy", "charge": 0}, "method": {"name": "r²SCAN supercell, relaxed in a fixed cell", "program": "dft", "known_error": "In 25 pure metals the vacancy's energy was 0.3 eV from the measured one on average and up to 1.1 eV off, and five vacancies other than O's in compounds with a gap were 0.2 to 1.1 eV too low; no alloy or metallic compound was checked, and of magnetic compounds only two oxides, whose O vacancies were 0.3 and 0.9 eV too high."}, "notes": ["It is in a supercell of 64 atoms that repeats every 12.4 Å.", "In the compound the chemical potential of Pb is at most its element's, and wherever it is lower, the vacancy costs less by as much.", "Only the neutral defect was calculated, though in a crystal with a gap a charged one may cost less.", "The values leave out spin–orbit coupling."], "caution": "The crystal's structure or ground state is in some doubt; see the notes after the results.", "structure": {"origin_choice": 2, "cell": {"a": 12.432, "c": 20.295}, "sites": [["Cs", "16e", 0.1412, 0, 0.25], ["Cs", "16f", 0.1194, 0.3694, 0.125], ["Pb", "32g", 0.0616, 0.1417, 0.4293]], "relaxed_in": "r²SCAN", "starting_structure": "a calculated one from the Open Quantum Materials Database"}, "values": {"formation_energy_with_its_atom_put_in_its_element_eV": 1.55, "the_same_with_no_atom_moved_eV": 1.63, "element_as": "fcc Pb (space group Fm-3m)", "change_of_net_moment_muB": 2.0}, "ground_state": {"method": "r²SCAN", "program": "dft", "energy_above_hull_meV_per_atom": 0, "magnetic_order": "none"}, "notes_on_the_results": {"notes": ["Relaxing moves the nearest atoms: 3 Pb by 0.10 to 0.22 Å inwards.", "The crystal's gap in r²SCAN is 0.73 eV, and the vacancy leaves 1.0 electrons in it, about 0.2 eV above the valence band. Further filled levels lie up to about 0.1 eV above the valence band.", "A learned potential (PET-OMat) gave DFT its first guess, and found no other low minimum by pushing the atoms around this vacancy.", "The remaining notes are on the crystal's structure and ground state.", "The ground state's band edges weren't searched for again with spin–orbit coupling, so its gap with that may be too wide.", "Spin–orbit coupling narrows the gap in r²SCAN little, if at all. In our tests on such compounds of Pb, Bi or Po, that gap was typically 20 to 30% narrower than HSE06's, which may itself be too wide."]}, "run_times": {"this_property": ["The learned potential PET-OMat, relaxations of a supercell with a vacancy (63 atoms, 1 defect position): 32 s on 16 vCPUs (AMD EPYC).", "r²SCAN relaxation in a fixed cell, 3 runs (4 k-points): from 29 s (64 atoms, 4 steps) to 2.3 min (63 atoms, spin-polarised, 5 steps) on 16 vCPUs (Intel Xeon), summing to 4.3 min.", "r²SCAN single point, 7 runs: from 19 s (32 atoms, 36 k-points) to 8.4 min (63 atoms, 18 k-points, spin-polarised) on 16 vCPUs (Intel Xeon), summing to 17 min.", "r²SCAN single point (32 atoms, 2×2×2 k-mesh): 36 s on 4 vCPUs (Intel Xeon).", "Together these used 5.9 vCPU-hours.", "Its runs, timed or not, include those on the perfect crystal, but not any shared ones behind its element's energy."]}}